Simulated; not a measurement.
{"formula": "C15H8Cl5NO", "space_group": "P-1", "property": "orbital make-up of the electronic states", "method": {"name": "r²SCAN+rVV10, with Löwdin's projections of the states", "program": "our DFT code", "known_error": "In our tests on 61 crystals, our DFT code and VASP agreed within 0.05 eV on a centre and 1 point on a share nine times in ten, but another choice of orbitals often changes a share by 10 to 60% of itself, and typically moves a centre by 0.1 eV, or by 0.3 for an early metal's d and 0.7 for a metal's p."}, "notes": ["Our DFT code projects the states on free atoms' orbitals, made orthogonal by Löwdin's method, and our own script averages over energy, so counts and shares are approximate.", "A shell's centre is the mean energy of the middle 80% of its filled states, over all its element's atoms, and its marks are the means around their 10% and 90% points. Its count includes its share of the bonds, so a formally empty shell has one too.", "What a shell has below the lowest energy that is counted, as in the 2s bands of N, O and F, is left out, so its count can be short.", "Energies are from the valence-band top, and states are counted down to −12 eV. A shell may have gaps between its marks, so its centre is a mean and needn't be a level. Weight in a distant band can pull a mark far out, and the centre too.", "The shares of the highest filled and the lowest empty state are means over any states that are degenerate with them. Those within 0.3 eV can differ, since a flatter band nearby can outweigh that state.", "The rest of the states lies in shells that aren't named, such as most elements' outer s, or in no orbital, as between the atoms.", "The remaining notes are on the crystal's structure and ground state.", "In a crystal of molecules, the gap in r²SCAN+rVV10 was typically 35 to 45% narrower than by G₀W₀ in our tests."], "structure": {"cell": {"a": 7.607, "b": 8.729, "c": 12.52, "alpha": 101.28, "beta": 99.17, "gamma": 108.8}, "sites": [["C", "2i", 0.0246, 0.3906, 0.2823], ["C", "2i", 0.0386, 0.2761, 0.4538], ["C", "2i", 0.0461, 0.7837, 0.4644], ["C", "2i", 0.0643, 0.6767, 0.6273], ["C", "2i", 0.0904, 0.7034, 0.8373], ["C", "2i", 0.1256, 0.8736, 0.8799], ["C", "2i", 0.1642, 0.6212, 0.9079], ["C", "2i", 0.223, 0.4036, 0.2951], ["C", "2i", 0.2355, 0.9617, 0.9885], ["C", "2i", 0.2329, 0.7938, 0.4629], ["C", "2i", 0.2412, 0.1926, 0.6228], ["C", "2i", 0.2494, 0.685, 0.6262], ["C", "2i", 0.2679, 0.7056, 0.0183], ["C", "2i", 0.3044, 0.8765, 0.0584], ["C", "2i", 0.3323, 0.7434, 0.5434], ["H", "2i", 0.0304, 0.52, 0.295], ["H", "2i", 0.1828, 0.2841, 0.4519], ["H", "2i", 0.2603, 0.1195, 0.547], ["H", "2i", 0.2965, 0.8403, 0.3983], ["H", "2i", 0.2888, 0.15, 0.6942], ["H", "2i", 0.3234, 0.3259, 0.6367], ["H", "2i", 0.3292, 0.6455, 0.6878], ["H", "2i", 0.4759, 0.7477, 0.5419], ["O", "2i", 0.0432, 0.1636, 0.6156], ["N", "2i", 0.3814, 0.4181, 0.3062], ["Cl", "2i", 0.0317, 0.9777, 0.7979], ["Cl", "2i", 0.1298, 0.4125, 0.8595], ["Cl", "2i", 0.287, 0.1726, 0.0349], ["Cl", "2i", 0.3512, 0.6019, 0.1049], ["Cl", "2i", 0.4355, 0.9831, 0.1923]], "relaxed_in": "r²SCAN+rVV10", "starting_structure": "a measured one from the Crystallography Open Database"}, "values": {"filled_shells": {"C 2p": {"electrons_per_atom": 2.6, "centre_eV": -5.33, "lower_mark_eV": -9.6, "upper_mark_eV": -1.3}, "H 1s": {"electrons_per_atom": 0.7, "centre_eV": -5.52, "lower_mark_eV": -9.1, "upper_mark_eV": -2.9}, "O 2p": {"electrons_per_atom": 4.2, "centre_eV": -4.45, "lower_mark_eV": -7.9, "upper_mark_eV": -0.9}, "N 2p": {"electrons_per_atom": 3.5, "centre_eV": -3.55, "lower_mark_eV": -4.8, "upper_mark_eV": -2.7}, "Cl 3p": {"electrons_per_atom": 5.0, "centre_eV": -3.83, "lower_mark_eV": -7.2, "upper_mark_eV": -1.8}}, "shares_within_0.3_eV_of_the_valence_band_top_percent": {"C 2p": 70, "O 2p": 24, "H 1s": 3, "Cl 3p": 1, "the rest": 1}, "shares_within_0.3_eV_of_the_conduction_band_bottom_percent": {"C 2p": 78, "Cl 3p": 10, "N 2p": 2, "the rest": 9}, "shares_of_the_highest_filled_state_percent": {"C 2p": 71, "O 2p": 25, "H 1s": 2, "Cl 3p": 1, "the rest": 1}, "shares_of_the_lowest_empty_state_percent": {"C 2p": 79, "Cl 3p": 9, "N 2p": 3, "the rest": 8}}, "ground_state": {"method": "r²SCAN+rVV10", "program": "our DFT code", "energy_above_hull_meV_per_atom": 319, "magnetic_order": "none"}, "run_times": {"this_property": ["Our DFT code, r²SCAN+rVV10 single point with density of states (60 atoms, 48 k-points, 280-point k-mesh for the density of states): 2.5 min on 16 vCPUs (AMD EPYC)."]}}